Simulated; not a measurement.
{"material": "amorphous Sb₃₆Ge₈Te₅₆", "nominal_atomic_percent": {"Ge": 8.0, "Sb": 36.0, "Te": 56.0}, "how_its_cells_were_made": "A learned potential (a NEP) cooled 6 melts of about 100 atoms (starting temperature 1200 K) at 0.7 to 6.3 K/ps, under 0.3 GPa, and another, PET-MAD, annealed them. VASP, in r²SCAN+rVV10 without spin, then relaxed each glass's atoms and volume at 0 K. The melts were cooled under a load, which was chosen to bring six trial glasses near their measured densities. So fast a quench leaves more disorder than a real glass has, and the composition may really crystallise or unmix.", "remarks": ["Some of these results are doubtful; see the notes after them."], "cell": "Number 5 of 5. One cell's values scatter about the glass's.", "atoms_in_the_cell": {"Ge": 8, "Sb": 36, "Te": 56}, "structure": {"method": "A learned potential's quench, last relaxed in r²SCAN+rVV10 by our DFT code.", "cubic_cell_side_angstrom": 15.175, "positions_angstrom": {"Ge": [[6.03, 2.0, 5.28], [4.92, 10.78, 14.8], [6.08, 4.61, 8.45], [3.79, 13.71, 4.32], [6.57, 1.67, 11.13], [4.54, 12.7, 6.54], [8.85, 1.47, 8.28], [12.13, 13.42, 6.98]], "Sb": [[7.34, 9.61, 14.62], [11.68, 5.97, 11.53], [12.23, 12.89, 4.2], [13.59, 0.77, 13.42], [13.38, 4.96, 13.77], [8.85, 1.34, 2.74], [3.76, 8.11, 8.49], [11.56, 1.99, 5.34], [8.33, 5.55, 9.61], [0.41, 4.88, 9.78], [8.55, 5.73, 4.99], [10.4, 1.45, 11.11], [0.54, 12.9, 14.59], [2.61, 5.73, 14.45], [7.76, 11.11, 12.18], [14.55, 8.62, 4.16], [0.82, 6.36, 2.92], [14.85, 10.44, 1.96], [11.68, 9.62, 5.66], [12.53, 5.67, 7.01], [9.72, 8.36, 1.96], [1.46, 1.82, 3.15], [6.19, 14.09, 0.56], [12.92, 9.4, 13.53], [11.4, 11.45, 10.66], [8.2, 14.77, 11.82], [0.93, 0.36, 9.95], [2.8, 11.16, 11.25], [6.45, 5.46, 0.18], [11.04, 8.07, 8.06], [6.62, 11.01, 3.29], [7.76, 10.99, 7.63], [0.65, 14.04, 7.44], [1.48, 5.36, 5.49], [3.79, 7.39, 12.31], [13.65, 4.59, 2.69]], "Te": [[6.12, 1.96, 8.52], [12.9, 4.1, 9.42], [8.03, 3.73, 11.88], [4.14, 1.49, 12.04], [2.55, 12.03, 8.15], [12.37, 0.34, 3.21], [3.04, 4.14, 3.07], [14.88, 7.17, 7.19], [14.58, 7.44, 14.7], [7.96, 0.72, 14.39], [10.32, 3.68, 2.8], [6.57, 7.1, 12.94], [3.29, 7.56, 4.61], [6.26, 2.36, 2.62], [3.18, 0.28, 1.35], [11.22, 7.27, 4.12], [8.27, 12.09, 0.87], [13.38, 8.01, 10.81], [1.53, 8.82, 10.14], [10.19, 12.28, 13.1], [10.05, 13.03, 8.68], [7.22, 7.42, 3.09], [13.07, 13.72, 15.09], [9.09, 0.46, 5.71], [6.45, 13.8, 3.91], [15.05, 12.62, 3.81], [1.51, 2.66, 8.36], [3.6, 14.59, 10.17], [12.8, 0.69, 7.56], [4.02, 11.08, 2.03], [14.01, 11.97, 8.07], [9.6, 3.95, 7.64], [9.33, 11.21, 5.16], [10.41, 7.98, 13.5], [0.4, 3.72, 12.39], [12.14, 10.49, 1.22], [0.11, 12.27, 11.86], [4.91, 13.01, 13.42], [11.22, 2.32, 13.71], [2.75, 9.67, 13.83], [5.42, 10.22, 5.98], [4.49, 3.65, 14.39], [5.74, 4.83, 5.85], [14.85, 2.8, 0.92], [14.41, 3.32, 5.1], [4.38, 7.07, 1.13], [3.48, 0.97, 5.47], [1.63, 0.34, 14.25], [1.75, 9.84, 5.0], [10.42, 6.09, 0.44], [12.61, 14.74, 11.04], [8.33, 7.67, 7.14], [5.48, 9.71, 10.0], [9.4, 9.37, 10.63], [3.95, 5.5, 9.75], [6.54, 13.53, 8.02]]}}, "density": {"method": "The volume that VASP's r²SCAN+rVV10 gave after the learned potential's quench.", "known_error": "It was about 4% under the measured density in 32 chalcogenide glasses and films.", "g_per_cm3": 5.75}, "thermal_conductivity": {"method": "Calculated by the harmonic theory of Allen and Feldman, in r²SCAN+rVV10 without spin, by our plane-wave PAW DFT code. That relaxed the cell's atoms again at its volume, to 0.003 eV/Å, and found its force constants by perturbation theory, at 300 eV and Γ. They were interpolated to 4×4×4 wavevectors. The long-ranged forces of the Born charges are left out in this cell, where the filled and empty levels at that k-point, which may be a defect's, lie within 0.5 eV, and the levels there are smeared by 0.05 eV. A mode's diffusivity sums its couplings to the others by the heat flux, and we gave that sum's delta function a Gaussian's standard deviation of 0.26 meV, which is four spacings of the lower half of the modes. The modes have Bose–Einstein statistics, and the structure is frozen at every temperature. Anharmonicity, the long free paths of sound waves, any electrons' heat and a film's interfaces are left out.", "known_error": "It usually reads low, and it failed its check on changes. For about 35 chalcogenide glasses and films at room temperature, it gave a median of about 0.75 of the measured value, and 0.6 to 1.15 for eight in ten. Most bulk selenides read about 0.7, as did Ge₂Sb₂Te₅, the best-measured film, while one laboratory's films and two Te-rich glasses mostly read high. It followed the changes among bulk Ge–Ga–Se glasses, but among like tellurides it did worse than assuming none. Other temperatures are unchecked, and many such glasses soften or crystallise below 600 K.", "at_300_k_w_per_m_k": 0.136, "along_x_y_and_z_at_300_k_w_per_m_k": [0.136, 0.133, 0.14], "by_temperature_w_per_m_k": {"100 K": 0.128, "150 K": 0.133, "200 K": 0.135, "250 K": 0.136, "300 K": 0.136, "400 K": 0.137, "500 K": 0.137, "600 K": 0.137}}, "notes_on_the_results": {"remarks": ["4 of the 6 melts showed Bragg peaks at first, and ended amorphous only when cooled again, faster.", "1 of the 6 melts ended with crystallites or stacked layers, and is left out."]}, "run_times": ["r²SCAN+rVV10 relaxation, perturbation theory and Allen–Feldman sums in our DFT code (100 atoms): 3,017 s on 16 vCPUs (AMD EPYC)."]}